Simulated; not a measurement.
{"formula": "Li2PtH4", "space_group": "I4/mmm", "property": "electric field gradients and quadrupole couplings", "method": {"name": "r²SCAN", "program": "dft", "known_error": "In our tests on 74 crystals, 83 quadrupole couplings of various elements lay typically 10% from the measured ones, and within 25% four times in five, though small ones can be far off."}, "notes": ["The gradients are for atoms at rest. Vzz is the tensor's principal value of largest size. A coupling is the size of eQVzz/h, for the isotope's tabulated quadrupole moment Q (Stone, IAEA, INDC(NDS)-0833, 2021).", "Spin–orbit coupling is left out, which can move the gradients at and beside Pt. In our tests it moved some heavy elements' by next to nothing, and Bi's in Bi₂Se₃ by over half.", "Our tests had no ²H.", "The remaining notes are on the crystal's structure and ground state.", "The gap in r²SCAN is typically 20 to 30% too narrow, by our tests.", "With spin–orbit coupling a gap in r²SCAN is usually too narrow, so it needn't be nearer the real one than the gap without."], "structure": {"cell": {"a": 4.784, "c": 5.772}, "sites": [["Li", "4d", 0, 0.5, 0.25], ["Pt", "2a", 0, 0, 0], ["H", "8h", 0.2422, 0.2422, 0]], "relaxed_in": "r²SCAN", "starting_structure": "a guess, made by putting other elements into another crystal's structure, and relaxing or resizing it with learned potentials"}, "values": {"sites": {"Li": {"Vzz_1e21_V_per_m2": 0.0}, "Pt": {"Vzz_1e21_V_per_m2": null}, "H": {"Vzz_1e21_V_per_m2": 1.17, "asymmetry": 0.03, "isotope": "2H", "quadrupole_coupling_size_MHz": 0.081, "highest_NQR_line_MHz": 0.061}}}, "ground_state": {"method": "r²SCAN", "program": "dft", "energy_above_hull_meV_per_atom": 10, "magnetic_order": "none"}, "notes_on_the_results": {"notes": ["In 10²¹ V/m², Vzz comes out as +79.9 (asymmetry 0.00) at Pt. That isn't given as a value, since it's what is left of large parts that cancel, on which our codes have disagreed.", "At Li, Vzz is under 0.005 in size, and is counted as zero.", "The remaining notes are on the crystal's structure and ground state.", "The crystal lies 10 meV per atom above another structure of this formula, one from our own calculations in space group P4/mmm."]}, "run_times": {"this_property": ["r²SCAN single point with electric field gradients (7 atoms, 576 k-points): 4 s on 4 vCPUs (Intel Xeon)."]}}